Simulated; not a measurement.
{"formula": "CaSnN2", "space_group": "R-3m", "property": "electronic permittivity and Born charges", "method": {"name": "HSE06 perturbation theory, with the ions held, on the structure from r²SCAN", "program": "dft", "known_error": "In our tests of HSE06 on 19 crystals without moments, the electronic permittivity was typically 2% from the measured one, and at worst 35% too low."}, "notes": ["The indices and the reflectance, at normal incidence, hold well below the gap and above the vibrations, and the polarisability is by Clausius and Mossotti's relation. A single permittivity is a mean over directions, and the single index and the reflectance follow from the mean electronic permittivity. The principal indices are listed lowest first, and the birefringence is their spread.", "Tensors have x along a and y in the plane of a and b, and a Born tensor is that of the atom at its site's listed position, with a row for each direction of the field.", "The structure's stability wasn't tested in HSE06.", "The values leave out spin–orbit coupling.", "The remaining notes are on the crystal's structure and ground state.", "The gap in r²SCAN is typically 20 to 30% too narrow, by our tests."], "structure": {"cell": {"a": 3.308, "c": 16.536}, "sites": [["Ca", "3a", 0, 0, 0], ["Sn", "3b", 0, 0, 0.5], ["N", "6c", 0, 0, 0.2393]], "relaxed_in": "r²SCAN", "starting_structure": "a calculated one from the Alexandria database"}, "values": {"electronic_permittivity": 6.35, "refractive_index": 2.52, "principal_refractive_indices": [2.38, 2.586, 2.586], "birefringence": 0.206, "reflectance_below_the_gap": 0.186, "electronic_polarisability_Å3_per_formula_unit": 7.99, "electronic_permittivity_tensor": [[6.69, 0, 0], [0, 6.69, 0], [0, 0, 5.67]], "born_charges_e": [{"site": "Ca", "mean": 2.5, "tensor": [[2.2, 0, 0], [0, 2.2, 0], [0, 0, 3.1]]}, {"site": "Sn", "mean": 3.99, "tensor": [[4.59, 0, 0], [0, 4.59, 0], [0, 0, 2.78]]}, {"site": "N", "mean": -3.25, "tensor": [[-3.4, 0, 0], [0, -3.4, 0], [0, 0, -2.94]]}]}, "ground_state": {"method": "r²SCAN", "program": "dft", "energy_above_hull_meV_per_atom": 0, "magnetic_order": "none"}, "run_times": {"this_property": ["HSE06 single point (4 atoms, 108 k-points): 6 s on 16 vCPUs (AMD EPYC).", "HSE06 DFPT permittivity and Born charges with their ground state (4 atoms, 108 k-points, 864-point k-mesh for the field's response in a reduced basis, 2,048-point k-mesh for the sum of the electric susceptibility, 48-point k-mesh for the exact exchange in that response): 3.6 min on 16 vCPUs (AMD EPYC).", "Together these used 59 vCPU-minutes."]}}